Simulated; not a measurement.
{"formula": "Hg2Mn3O8", "space_group": "C2/m", "property": "relaxed structure and formation energy", "method": {"name": "r²SCAN+U (U = 1.7 eV on Mn)", "program": "dft", "known_error": "On oxides and halides with a U in our tests, it missed measured formation enthalpies by 0.03 eV per atom and volumes by 1% on average. Its competing phases and elements may have used any of our builds. Put on one zero, their energies agreed within 0.13 meV per atom in nine of ten, but about one magnetic run in fifty ended in another state."}, "notes": ["A learned potential took the relaxation's first steps, and DFT finished it. No distortion of lower symmetry was looked for, except any that an order of spins or orbitals brings, so the crystal may be unstable against one.", "The values with spin–orbit coupling rest on a further run, with no atom moved and the spins started along c. All the others leave it out.", "The hull is built from a list of measured and predicted phases of these elements, in the same method. Most of those were relaxed by a learned potential and then loosely by DFT, which in a few left the potential's cell as it was.", "The energies of the metals with a U, and of O₂, F₂ and Cl₂, each have a shift that is fitted to measured formation enthalpies.", "A label such as Mn1 counts that element's sites, in the structure's order.", "The formation energy is relative to solid Hg, Mn's fitted energy and O₂'s fitted energy.", "Our list of phases has no other structure of this formula, so none was compared.", "Its gap is called direct or indirect in the zone of the magnetic cell, which is twice as large as the crystal's primitive cell and folds its bands.", "In our tests on oxides, the gap in r²SCAN with a U missed measured ones by 0.5 eV on average, and was about as often too wide as too narrow.", "r²SCAN+U can choose the wrong magnetic order, or give one to a crystal that really has none."], "structure": {"cell": {"a": 10.989, "b": 5.832, "c": 4.979, "beta": 107.33}, "sites": [["Hg", "4i", 0.278, 0, 0.8384], ["Mn", "2a", 0, 0, 0], ["Mn", "4h", 0, 0.2569, 0.5], ["O", "4i", 0.0936, 0, 0.3927], ["O", "4i", 0.3998, 0, 0.5528], ["O", "8j", 0.0992, 0.2222, 0.8809]], "relaxed_in": "r²SCAN+U (U = 1.7 eV on Mn)", "before_relaxation": {"source": "a calculated one, made by putting other elements into a structure from the Materials Project or the Crystallography Open Database and relaxing it with the learned potential PET-OMat", "space_group": "C2/m", "cell": {"a": 11.125, "b": 5.935, "c": 5.072, "beta": 106.29}, "sites": [["Hg", "4i", 0.2789, 0, 0.8415], ["Mn", "2a", 0, 0, 0], ["Mn", "4h", 0, 0.2552, 0.5], ["O", "4i", 0.092, 0, 0.3873], ["O", "4i", 0.401, 0, 0.5586], ["O", "8j", 0.1, 0.2213, 0.8772]]}}, "values": {"formation_energy_eV_per_atom": -1.423, "energy_above_hull_meV_per_atom": 0, "band_gap_eV": 1.59, "gap_is_direct": false, "least_direct_gap_eV": 1.7, "density_g_per_cm3": 7.57, "volume_Å3_per_atom": 11.72, "magnetic_order": "antiferromagnetic", "kind_of_order_is_decided_in_this_method": true, "net_moment_μB_per_formula_unit": 0.0, "formation_energy_with_spin_orbit_eV_per_atom": -1.419, "band_gap_with_spin_orbit_eV": 1.56, "dimensions_of_bonding": 3, "is_polar": false, "nearest_neighbours_Å": {"Mn–O": 1.86, "Hg–O": 2.22}, "neighbours": {"Hg": "6 O at 2.22 to 2.52 Å [HgO₆ trigonal prism]", "Mn1": "6 O (4 at 1.90 and 2 at 1.92 Å) [MnO₆ octahedron, angles 82 to 98°]", "Mn2": "6 O (2 at 1.86, 2 at 1.90 and 2 at 1.98 Å) [MnO₆ octahedron, angles 81 to 99°]", "O1": "3 Mn (1 at 1.92 and 2 at 1.98 Å) and 1 Hg at 2.52 Å", "O2": "2 Mn at 1.86 Å (99° apart) and 1 Hg at 2.22 Å", "O3": "2 Mn at 1.90 Å (100° apart) and 2 Hg at 2.30 and 2.41 Å"}, "shortest_distances_of_other_pairs_Å": {"Mn–Mn": 2.84, "Hg–Mn": 3.37, "Hg–Hg": 3.47}, "lowest_mixture_of_other_formulas": [{"formula": "MnO2", "space_group": "P4_2/mnm", "share_of_atoms": 0.692, "formation_energy_eV_per_atom": -1.836, "structure_is_from": "the Materials Project"}, {"formula": "HgO", "space_group": "Pnma", "share_of_atoms": 0.308, "formation_energy_eV_per_atom": -0.477, "structure_is_from": "the Materials Project"}], "energy_above_that_mixture_meV_per_atom": -6}, "notes_on_the_results": {"notes": ["Through its 6 O, Hg shares edges with 2 Hg and 3 Mn, and corners with 7 Mn. Through its 6 O, Mn1 shares edges with 2 Hg and 4 Mn, and corners with 6 Hg. Through its 6 O, Mn2 shares edges with 2 Hg and 4 Mn, and corners with 4 Hg.", "The relaxed crystal is itself among the listed phases, one built by analogy with a form of Cd₂Mn₃O₈.", "Occupations of the d shells' natural orbitals, out of 1 for each spin, with U = 1.7 eV on Mn: Mn1, majority 0.99 × 3, 0.52, 0.51 and minority 0.32 × 2, 0.13, 0.10 × 2; Mn2, majority 0.99 × 3, 0.50, 0.49 and minority 0.32, 0.31, 0.15, 0.12, 0.10."]}, "run_times": {"relaxation_and_ground_state": ["r²SCAN+U single point, 11 runs: from 6 s (13 atoms, 48 k-points, spin-polarised, light settings) to 23 s (26 atoms, 24 k-points, spin-polarised, light settings) on 4 vCPUs, summing to 2.6 min.", "r²SCAN+U single point, 9 runs (spin-polarised): from 8 s (26 atoms, 24 k-points, light settings) to 53 s (26 atoms, 144 k-points) on 16 vCPUs (Intel Xeon), summing to 2.5 min.", "r²SCAN+U relaxation (13 atoms, 60 k-points, spin-polarised, 7 steps): 11 s on 16 vCPUs (Intel Xeon).", "r²SCAN+U single point with band energies, 5 runs (26 atoms, spin-polarised): from 14 s (24 k-points, bands at 13 k-points) to 57 s (144 k-points, bands at 93 k-points) on 16 vCPUs (Intel Xeon), summing to 2.8 min.", "r²SCAN+U+SOC single point with band energies (26 atoms, 24 k-points, bands at 13 k-points): 43 s on 16 vCPUs (Intel Xeon).", "Together these used 1.8 vCPU-hours."]}}